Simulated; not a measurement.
{"formula": "Ba8Sb5Cl", "space_group": "I-4", "property": "refractive index and optical absorption", "method": {"name": "r²SCAN+rVV10 by independent particles, moved to HSE06's gap, without excitons, local fields, phonons or spin–orbit coupling", "program": "dft", "known_error": "In our tests on 54 crystals with direct gaps over 1.2 eV, it missed the refractive index measured below the gap by 3% on average, while Abbe numbers were about a quarter too high, and absorption near the edge was often only half the measured."}, "notes": ["If p, d or f levels of Sb form a band edge, spin–orbit coupling mixes them, which can brighten a weak or forbidden transition, though not one that parity forbids, and can shrink the spread between polarisations.", "The onsets share the error of HSE06's gap. In our tests on 150 semiconductors to which it gave 1 to 4 eV, HSE06 missed the measured gap by 0.3 eV on average, and was up to about 1 eV too narrow in ionic ones.", "The remaining notes are on the crystal's structure and ground state.", "Without spin–orbit coupling, a narrow gap in r²SCAN+rVV10 of a compound of Sb, Te, Hg or Tl can be too wide as well as too narrow.", "With spin–orbit coupling a gap in r²SCAN+rVV10 is usually too narrow, so it needn't be nearer the real one than the gap without."], "caution": "Some of these results are doubtful; see the notes after them.", "structure": {"cell": {"a": 10.369, "c": 10.441}, "sites": [["Ba", "8g", 0.0727, 0.1771, 0.301], ["Ba", "8g", 0.074, 0.3175, 0.9357], ["Sb", "2a", 0, 0, 0], ["Sb", "8g", 0.1279, 0.2482, 0.6206], ["Cl", "2c", 0, 0.5, 0.25]], "relaxed_in": "r²SCAN+rVV10", "starting_structure": "a calculated one from the Alexandria database"}, "values": {"refractive_index_at_long_wavelengths": 2.93, "electronic_permittivity": 8.6, "refractive_index_at_589_nm": 4.43, "refractive_index_at_589_nm_by_polarisation": {"across c": 4.49, "along c": 4.29}, "birefringence_at_long_wavelengths": 0.092, "birefringence_at_589_nm": 0.208, "abbe_number": null, "onset_of_direct_absorption_at_1_per_μm_eV": 1.51, "onset_above_band_gap_eV": 0.09, "onset_of_direct_absorption_at_10_per_μm_eV": 1.99, "direct_absorption_at_589_nm_per_μm": 26, "efficiency_of_an_ideal_solar_cell_0.5_μm_thick_by_direct_absorption_percent": 30.0}, "ground_state": {"method": "r²SCAN+rVV10", "program": "dft", "energy_above_hull_meV_per_atom": 17, "magnetic_order": "none"}, "notes_on_the_results": {"notes": ["Every transition is moved up by 0.27 eV, which makes the least direct gap 1.43 eV, as in HSE06. That is also its band gap.", "The transition across r²SCAN+rVV10's least direct gap, at Γ, is weak: its Kane energy 2|p|²/m is 0.03 eV, as a mean over polarisations (0.05 across c and 0.00 along c). That is summed over the 2 transitions within about 0.03 eV of the lowest. The first transition at that point whose mean Kane energy is 1 eV or more lies 0.09 eV higher.", "Some polarisation reaches 1 per μm at 1.47 eV, and at 1.57 eV all of them do, a spread of 0.10 eV. By axis, it is first reached at 1.57 eV across c and 1.47 eV along c.", "Up to 8 eV, the mean ε₂, smoothed by 0.1 eV, has peaks of 12 at 2.2 eV and 9.7 at 4.3 eV.", "Light of 589 nm lies above the direct gap, so the index there is the real part of a complex one, which we haven't tested and which can change fast with the wavelength. The mean index doesn't rise from 656 nm to 486, where it is 3.82 and 3.04, so it has no Abbe number.", "Sunlight (AM1.5G) offers 31.7 mA/cm² above the band gap of 1.43 eV, of which a film 500 nm thick on a mirror, with no reflection at its front, absorbs 28.9. With only the radiative loss of a perfect absorber with that gap, a film's efficiency would be 30.0%.", "Spin–orbit coupling, which is left out, narrows the least direct gap by 0.18 eV, and may move the onsets by as much."]}, "run_times": {"this_property": ["HSE06 single point with band energies (14 atoms, 3×3×3 k-mesh, bands at 4 k-points): 57 s on 16 vCPUs (Intel Xeon).", "r²SCAN+rVV10 single point with independent-particle optics (14 atoms, 3×3×3 k-mesh, 215 bands, k·p interpolation between the k-points): 84 s on 4 vCPUs (Intel Xeon).", "r²SCAN+rVV10 single point with independent-particle optics (14 atoms, 3×3×3 k-mesh, 1 k-point for the optics, 65 empty bands): 47 s on 4 vCPUs (Intel Xeon).", "Together these used 24 vCPU-minutes."]}}